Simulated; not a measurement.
{"formula": "CdZn2O3", "space_group": "Cc", "property": "surface energy and band edges", "of": {"face": "(1 0 1)", "terminations": ["O, with CdZn2O at 0.13 Å beneath it as cut", "O, with CdZn2O at 0.13 Å beneath it as cut"]}, "method": {"name": "r²SCAN on a slab", "program": "dft"}, "notes": ["The cut breaks 8.5 Zn–O (1.96 to 1.99 Å) and 4.3 Cd–O (2.19 Å) bonds per nm², for the two new faces together.", "The slab's two sides end in the same planes, but their atoms may lie differently, so its energy and stress are their means, and any pair of numbers has one for each.", "The slab is bare and stoichiometric. A learned potential (PET-OMat) chose its cut.", "The remaining notes are on the crystal's structure and ground state.", "The gap of an oxide of Zn, Cd, In or tetravalent Sn in r²SCAN is often half the real one."], "caution": "Some of these results are doubtful; see the notes after them.", "values": {"mean_surface_energy_J_per_m2": null, "ionisation_energy_eV": null, "electron_affinity_eV": null}, "structure": {"cell": {"a": 5.761, "b": 10.081, "c": 5.713, "beta": 108.58}, "sites": [["Cd", "4a", 0, 0.0876, 0], ["Zn", "4a", 0.0004, 0.4176, 0.0068], ["Zn", "4a", 0.0017, 0.2558, 0.508], ["O", "4a", 0.0987, 0.4189, 0.3716], ["O", "4a", 0.1405, 0.2671, 0.8741], ["O", "4a", 0.1429, 0.0986, 0.403]], "relaxed_in": "r²SCAN", "starting_structure": "a calculated one from the Alexandria database", "slab": {"atoms": 120, "thickness_A": 16.7, "surface_cell": {"a": 9.32, "b": 10.08, "gamma": 90.0}}}, "ground_state": {"method": "r²SCAN", "program": "dft", "energy_above_hull_meV_per_atom": 47, "magnetic_order": "none"}, "notes_on_the_results": {"notes": ["As cut, the slab has an electric field inside, from a polar cut or from charge that passes between its sides, and it wasn't relaxed. Another termination of this face needn't have one. Such a field tilts a slab's levels, and makes its energy depend on its thickness. So its figures are unreliable, and none is given as a value."], "on_the_method": {"known_error": "None applies, since it gives no value."}}, "run_times": {"this_property": ["The learned potential PET-OMat, first guess at the structure, which DFT may not use (12 atoms): 8 s on 4 vCPUs (AMD EPYC).", "The learned potential PET-OMat, screening and relaxations of candidate slabs, 5 runs (at most 128 atoms): from 52 s (1 face) to 9.1 min (14 faces) on 16 vCPUs, summing to 16 min.", "r²SCAN relaxation in a fixed cell, 4 runs (cell with vacuum): from 32 s (36 atoms, 16 k-points, 3 steps) to 3.1 min (120 atoms, 8 k-points, 5 steps) on 16 vCPUs (AMD EPYC), summing to 6.1 min.", "r²SCAN single point, 19 runs: from 27 s (84 atoms, 3 k-points, cell with vacuum) to 12 min (120 atoms, 56 k-points, cell with vacuum) on 16 vCPUs (AMD EPYC), summing to 44 min.", "r²SCAN single point, 6 runs: from 19 s (12 atoms, 175 k-points) to 43 s (36 atoms, 9 k-points, cell with vacuum) on 4 vCPUs, summing to 3.1 min.", "r²SCAN single point with band energies, 2 runs (cell with vacuum): 96 s (48 atoms, 25 k-points, bands at 38 k-points) and 5.7 min (120 atoms, 10 k-points, bands at 22 k-points) on 16 vCPUs (AMD EPYC).", "r²SCAN single point with band energies (12 atoms, 5×5×5 k-mesh, bands at 1 k-point): 14 s on 4 vCPUs (AMD EPYC).", "HSE06 single point (12 atoms, 5×5×5 k-mesh): 27 s on 16 vCPUs (AMD EPYC).", "HSE06 single point, 2 runs (cell with vacuum): 5.7 min (36 atoms, 9 k-points) and 42 min (84 atoms, 3 k-points) on 16 vCPUs (AMD EPYC).", "Together these used 32 vCPU-hours.", "These runs were for 7 cuts of its faces together."]}}